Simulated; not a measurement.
{"defect": "a vacancy of Si", "place": "0.6 Å into the 4H-SiC from interface 1, the Si face, (0001), of 4H-SiC under nitrided SiO₂", "stack": "nitrided SiO₂ on the polar faces of 4H-SiC", "series": ["the Si vacancy in a stack of nitrided SiO₂ on the polar faces of 4H-SiC, by its depth at interface 1, the Si face, (0001), of 4H-SiC under nitrided SiO₂"], "model": "The clean cell has 283 atoms and is 11.1 × 11.1 Å in the plane. It repeats 15 Å of 4H-SiC and 12 Å of amorphous SiO₂, with no vacuum. In the plane the 4H-SiC has r²SCAN's lattice constant (a = 3.078 Å). The film is one small, fully bonded network of about 2.3 g/cm³, which stands in for the glass. It has five N atoms near interface 1, but its band edges and permittivity are taken as the pure oxide's. Interface 1 has six Si–O and five Si–N bonds to the film, with one C adatom on three Si. Interface 2 has three C–Si and three C–O bonds to the film, with eight threefold N atoms in place of C. The cell is one of 48 networks that were annealed by switching bonds under a model of springs, with three H atoms on chosen sorts of site. The learned potential PET-MAD relaxed the lowest, and r²SCAN chose among eight for a low energy, a clean gap, a small field in the channel and a usual density. The cell was aged until 47 anneals and pushes with PET-MAD proposed nothing that r²SCAN put 0.01 eV lower. r²SCAN then relaxed its atoms and its period. A real interface has many local structures, and this is only one.", "method": "Plane-wave PAW DFT in our DFT code, with waves that fade out about a cutoff of 510 eV and end at 561, the one k-point (¼, ¼, ¼) and 0.01 eV of Gaussian smearing. The meta-GGA r²SCAN and the screened hybrid HSE06 each relaxed all the atoms, at a fixed lattice. The learned potential PET-MAD, which knows no charge, relaxed 84 starts near this site and proposed 27 forms. Rough neutral single points, and then the relaxed states' orbitals, suggested which charges could be stable with the Fermi level between about -1.6 and 4.7 eV on HSE06's scale below. No charge past ±4 was tried, nor past ±2 in a cell that differs from the clean one only by an O atom or an added H. r²SCAN relaxed the likeliest forms, and some that were built by rule, with the charge +2, +1, 0, −1, −2, −3 or −4. In each charge that it held, it also relaxed any new form among the lowest two that another learned potential found from those forms and 32 or more distortions. That search had two rounds, whose starts and forms are counted together, repeats included. The second had more and other distortions, and handed up to twice as many forms to r²SCAN. HSE06 relaxed the lowest of them and further starts, with the charge +2, +1, 0, −1, −2, −3 or −4. Each charge's lowest state was then solved again, in every functional, with a free spin and a search for lower electronic states. A charge counts only if it stays at the defect. Its periodic images are removed by this study's own solution of Komsa and Pasquarello's model, with a Gaussian charge and a fitted dipole between layers of calculated permittivity, lined up at the far atoms. As a check, HSE06 relaxed each state again in a cell of twice the area, without that search. A layer's band edges are calculated apart, in the same functional on a k-mesh, and lined up by the potential at its inner atoms. They are the bulk material's, and lack a thin layer's confinement, though a monolayer's are those of the lone sheet. A crystal's have r²SCAN's shift from spin–orbit coupling, which nothing else has, and a glass's lie in the tails of its bands. No energy has vibrations or temperature.", "known_errors": "Against 10 measured levels of dangling bonds at Si and SiC under SiO₂, HSE06 was 0.58 eV off on average (28% of the gap). That failed our check, as it did no better between like cases than predicting no change. On Si its +1/0 levels were on average 0.31 eV too low (28%), and its 0/−1 levels 0.13 eV too high (12%). On SiC those of a C adatom over a second-layer C, which may not be the measured centre, were 2.01 eV too high (62%). On the hollow site, which was tried afterwards, its +1/0 level was 0.43 eV too low (13%), and its 0/−1 level 0.92 eV too high (28%). Against 46 measured levels of main-group defects in bulk crystals, placed in the middle of such stacks' channels, HSE06 gave a value for 43, and was 0.13 eV off on average (7% of the gap). That missed our marks, but beat predicting no change between like cases. Against 24 measured levels of transition metals placed likewise, HSE06 was 0.18 eV off on average (13% of the gap). That passed our check. Against 9 measured levels in insulators, which are less surely assigned, HSE06 gave a value for 7, and was 0.54 eV off on average (8% of the insulator's calculated gap), mostly too low. That missed our marks, but beat predicting no change between like cases. Against 36 measured valence offsets at insulators, HSE06 was 0.73 eV off on average (36% of their size), mostly too low. That missed our marks, but beat predicting no change between like cases. HSE06's isotropic hyperfine couplings were a median of 22% from 9 measured ones. That missed our marks, but beat predicting no change between like cases. A 4×4 k-mesh moved r²SCAN's formation energies of seven defects by up to 0.03 eV (about 1%) in a stack on Si that is 12 Å wide, and a Si vacancy's by 0.18 eV (about 5%) in one of 11 Å. The search for forms had one round unless the method says two, and it can miss a lower one, above all in a glass. After one round, a harder search put some charge over 0.1 eV lower in r²SCAN in 18 of 70 random defects, by 0.55 eV on average (19% of those formation energies) and up to 1.3. After two, a third round did so in 8 of 50 others, by 0.47 eV on average (23% of those formation energies) and up to 1.0. A state with fewer than two unpaired electrons had our DFT code's light search for lower electronic states, and its standard one lowered none of 180 such states. In 139 defects, VASP's r²SCAN levels on the same structures differed by 0.02 eV on average (0.8% of the first layer's HSE06 gap).", "notes": ["In HSE06's charge +2, +1 and 0 a neighbouring C has moved into the vacant site and left its own, which makes another defect. So a level between such a charge and another joins two different defects.", "In charge +1 the atoms ended in different forms in HSE06 and r²SCAN, so part of their difference is one of structure.", "HSE06's charge −1 has opposed spins, and is a broken-symmetry state.", "At a level outside the gap of 4H-SiC, one of the two charges would in time give its carrier to those bands. It stays at the defect here, since this thin cell's gap is wider or its own atoms hold it."], "conventions": "Edges, levels and orbitals count from each functional's own valence edge of 4H-SiC, where that layer comes nearest to the defect. A formation energy has the Fermi level there, and exchanges atoms with Si. A solid element has its r²SCAN structure, a dense k-mesh, and no spin unless it's Cr, Mn, Fe, Co or Ni. Atoms keep their numbers in the clean stack. The near atoms' places count from the defect's centre, with z across the layers. Each is at its periodic image nearest that, so a bond may cross the cell's edge. An IAO charge is an atom's charge in our DFT code's intrinsic atomic orbitals. A distortion includes any shift of whole layers against each other, which so small a cell can exaggerate.", "the_site_in_the_clean_stack_in_HSE06": {"atoms": [{"atom": "Si172", "bonds_angstrom": ["N 1.773", "C 1.884", "C 1.905", "C 1.908"], "bond_angles_degrees": [103.6, 108.1, 108.3, 108.9, 110.3, 117.3], "iao_charge": 1.17}], "distances_between_its_neighbours_angstrom": [2.89, 2.98, 3.07, 3.07, 3.13, 3.14]}, "band_edges_eV": {"HSE06": {"4H-SiC": {"valence": 0.0, "conduction": 3.13}, "amorphous SiO₂": {"valence": -2.55, "conduction": 4.92}}, "HISS": {"4H-SiC": {"valence": 0.0, "conduction": 3.67}, "amorphous SiO₂": {"valence": -2.93, "conduction": 5.61}}, "TASK": {"4H-SiC": {"valence": 0.0, "conduction": 2.96}, "amorphous SiO₂": {"valence": -2.39, "conduction": 6.11}}, "r²SCAN": {"4H-SiC": {"valence": 0.0, "conduction": 2.6}, "amorphous SiO₂": {"valence": -2.12, "conduction": 4.24}}, "G₀W₀ from HSE06, in the bulk crystal, on HSE06's scale, with no like correction to the defect's levels": {"known_error": "G₀W₀'s edges aren't shown to be better than the hybrids'. It has no vertex terms or vibrations, its gap of Si is 1.41 eV, or 26% over the 1.12 measured at room temperature, and a start from r²SCAN made seven crystals' gaps 6 to 15% narrower.", "4H-SiC": {"valence": -0.68, "conduction": 3.01}}}, "lowest held charges as the Fermi level rises through the gap of 4H-SiC": {"HSE06": ["+2", "+1", "0", "−2", "−3"], "HISS": ["+2", "+1", "−1", "−2", "−3"], "TASK": ["+2", "+1", "−1", "−2", "−3"], "r²SCAN": ["+2", "+1", "−1", "−2"]}, "charge_transition_levels": [{"charges": "+2/+1", "eV": {"HSE06": 1.35, "HISS": 1.48, "TASK": 1.08, "r²SCAN": 0.9}, "against 4H-SiC": {"in the gap": ["HSE06", "HISS", "TASK", "r²SCAN"]}, "in_HSE06": {"both_charges_can_be_the_lowest": true, "mass_weighted_distortion_angstrom_root_u": 12.5, "note": "The two charges differ in their bonds, so the distortion and any relaxation energy include that rebonding, which may have a barrier.", "from the edges of 4H-SiC, eV": {"over_valence": 1.35, "under_conduction": 1.79}, "from the edges of amorphous SiO₂, eV": {"over_valence": 3.9, "under_conduction": 3.57}, "at the fixed atoms of charge +2": {"vertical_level_eV": 1.96, "relaxation_energy_eV": 0.61}, "at the fixed atoms of charge +1": {"vertical_level_eV": 0.46}, "eV in a cell of twice the area": 1.35}}, {"charges": "+1/0", "eV": {"HSE06": 1.83, "HISS": 2.47, "TASK": 1.44, "r²SCAN": 1.45}, "against 4H-SiC": {"in the gap": ["HSE06", "HISS", "TASK", "r²SCAN"]}, "in_HSE06": {"both_charges_can_be_the_lowest": true, "mass_weighted_distortion_angstrom_root_u": 12.4, "note": "The two charges differ in their bonds, so the distortion and any relaxation energy include that rebonding, which may have a barrier.", "from the edges of 4H-SiC, eV": {"over_valence": 1.83, "under_conduction": 1.31}, "from the edges of amorphous SiO₂, eV": {"over_valence": 4.38, "under_conduction": 3.09}, "at the fixed atoms of charge +1": {"vertical_level_eV": 2.55, "relaxation_energy_eV": 0.72}, "at the fixed atoms of charge 0": {"vertical_level_eV": 1.2, "relaxation_energy_eV": 0.63}, "eV in a cell of twice the area": 1.72}}, {"charges": "+1/−1", "eV": {"HSE06": 2.05, "HISS": 2.24, "TASK": 1.14, "r²SCAN": 1.4}, "against 4H-SiC": {"in the gap": ["HSE06", "HISS", "TASK", "r²SCAN"]}}, {"charges": "0/−1", "eV": {"HSE06": 2.27, "HISS": 2.01, "TASK": 0.85, "r²SCAN": 1.34}, "against 4H-SiC": {"in the gap": ["HSE06", "HISS", "TASK", "r²SCAN"]}, "in_HSE06": {"both_charges_can_be_the_lowest": false, "mass_weighted_distortion_angstrom_root_u": 12.0, "note": "The two charges differ in their bonds, so the distortion and any relaxation energy include that rebonding, which may have a barrier.", "from the edges of 4H-SiC, eV": {"over_valence": 2.27, "under_conduction": 0.86}, "from the edges of amorphous SiO₂, eV": {"over_valence": 4.83, "under_conduction": 2.64}, "at the fixed atoms of charge 0": {"vertical_level_eV": 3.06, "relaxation_energy_eV": 0.79}, "at the fixed atoms of charge −1": {"vertical_level_eV": 0.31, "relaxation_energy_eV": 1.97}, "eV in a cell of twice the area": 2.41}}, {"charges": "0/−2", "eV": {"HSE06": 2.16, "HISS": 2.31, "TASK": 1.22, "r²SCAN": 1.49}, "against 4H-SiC": {"in the gap": ["HSE06", "HISS", "TASK", "r²SCAN"]}, "in_HSE06": {"both_charges_can_be_the_lowest": true, "mass_weighted_distortion_angstrom_root_u": 12.4, "note": "The two charges differ in their bonds, so the distortion and any relaxation energy include that rebonding, which may have a barrier.", "from the edges of 4H-SiC, eV": {"over_valence": 2.16, "under_conduction": 0.98}, "from the edges of amorphous SiO₂, eV": {"over_valence": 4.71, "under_conduction": 2.76}, "eV in a cell of twice the area": 2.25}}, {"charges": "−1/−2", "eV": {"HSE06": 2.04, "HISS": 2.61, "TASK": 1.6, "r²SCAN": 1.63}, "against 4H-SiC": {"in the gap": ["HSE06", "HISS", "TASK", "r²SCAN"]}, "in_HSE06": {"both_charges_can_be_the_lowest": false, "mass_weighted_distortion_angstrom_root_u": 1.4, "from the edges of 4H-SiC, eV": {"over_valence": 2.04, "under_conduction": 1.09}, "from the edges of amorphous SiO₂, eV": {"over_valence": 4.6, "under_conduction": 2.88}, "at the fixed atoms of charge −1": {"vertical_level_eV": 2.42, "relaxation_energy_eV": 0.38}, "at the fixed atoms of charge −2": {"vertical_level_eV": 1.67, "relaxation_energy_eV": 0.37}, "eV in a cell of twice the area": 2.1}}, {"charges": "−2/−3", "eV": {"HSE06": 2.97, "HISS": 3.43, "TASK": 2.58, "r²SCAN": 2.61}, "against 4H-SiC": {"in the gap": ["HSE06", "HISS", "TASK"], "over the conduction edge": ["r²SCAN"]}, "in_HSE06": {"both_charges_can_be_the_lowest": true, "mass_weighted_distortion_angstrom_root_u": 1.1, "from the edges of 4H-SiC, eV": {"over_valence": 2.97, "under_conduction": 0.16}, "from the edges of amorphous SiO₂, eV": {"over_valence": 5.53, "under_conduction": 1.94}, "at the fixed atoms of charge −2": {"vertical_level_eV": 3.38, "relaxation_energy_eV": 0.4}, "at the fixed atoms of charge −3": {"vertical_level_eV": 2.58, "relaxation_energy_eV": 0.4}, "eV in a cell of twice the area": 3.03}}, {"charges": "−3/−4", "eV": {"HSE06": 3.5, "HISS": 4.06, "TASK": 3.15, "r²SCAN": 2.93}, "against 4H-SiC": {"over the conduction edge": ["HSE06", "HISS", "TASK", "r²SCAN"]}, "in_HSE06": {"both_charges_can_be_the_lowest": true, "mass_weighted_distortion_angstrom_root_u": 1.1, "from the edges of 4H-SiC, eV": {"over_valence": 3.5, "under_conduction": -0.37}, "from the edges of amorphous SiO₂, eV": {"over_valence": 6.06, "under_conduction": 1.42}, "at the fixed atoms of charge −4": {"vertical_level_eV": 3.08, "relaxation_energy_eV": 0.42}, "eV in a cell of twice the area": 3.52}}], "U = E(q+1) + E(q−1) − 2E(q), in eV, by q": {"+1": {"HSE06": 0.48, "HISS": 0.99, "TASK": 0.35, "r²SCAN": 0.56}, "0": {"HSE06": 0.45, "HISS": -0.45, "TASK": -0.58, "r²SCAN": -0.12}, "−1": {"HSE06": -0.23, "HISS": 0.6, "TASK": 0.75, "r²SCAN": 0.29}, "−2": {"HSE06": 0.93, "HISS": 0.81, "TASK": 0.99, "r²SCAN": 0.97}, "−3": {"HSE06": 0.53, "HISS": 0.63, "TASK": 0.57, "r²SCAN": 0.33}}, "charge_states": [{"charge": "+2", "formation_energy_eV": {"HSE06": 4.4, "HISS": 4.37, "r²SCAN": 5.26}, "in_HSE06": {"net_spin_moment_mu_B": 0, "atoms": [{"atom": "N185", "bonds_angstrom": {"C151": 1.354, "Si205": 1.834, "Si195": 1.853}, "bond_angles_degrees": [102.9, 115.2, 124.5], "iao_charge": -0.68, "iao_charge_in_the_clean_stack": -1.11}, {"atom": "C165", "bonds_angstrom": {"C151": 1.527, "Si179": 1.931, "Si150": 1.969, "Si180": 1.995}, "bond_angles_degrees": [96.5, 102.9, 103.6, 105.6, 120.4, 124.6], "iao_charge": -0.75, "iao_charge_in_the_clean_stack": -1.07}, {"atom": "C151", "bonds_angstrom": {"N185": 1.354, "C165": 1.527, "C156": 1.529}, "bond_angles_degrees": [115.9, 119.3, 122.5], "iao_charge": 0.26, "iao_charge_in_the_clean_stack": -1.03}, {"atom": "C156", "bonds_angstrom": {"C151": 1.529, "Si141": 1.942, "Si174": 1.958, "Si171": 1.998}, "bond_angles_degrees": [96.5, 101.0, 104.9, 109.5, 121.7, 121.7], "iao_charge": -0.78, "iao_charge_in_the_clean_stack": -1.09}, {"atom": "Si136", "bonds_angstrom": {"C122": 1.802, "C131": 1.813, "C121": 1.813}, "bond_angles_degrees": [115.3, 117.2, 119.0], "iao_charge": 1.1, "iao_charge_in_the_clean_stack": 1.05}, {"atom": "Si166", "bonds_angstrom": {"C152": 1.837, "C181": 1.983, "C159": 1.984}, "bond_angles_degrees": [74.8, 105.3, 126.3], "iao_charge": 0.68, "iao_charge_in_the_clean_stack": 1.0}, {"atom": "Si167", "bonds_angstrom": {"O237": 1.642, "C154": 1.851, "C162": 1.926}, "bond_angles_degrees": [102.8, 107.4, 110.0], "iao_charge": 1.0, "iao_charge_in_the_clean_stack": 1.27}], "distances_across_the_defect_angstrom": {"N185–C151": 1.35, "C165–C151": 1.53, "C151–C156": 1.53, "N185–C156": 2.45, "N185–C165": 2.49, "C165–C156": 2.68}, "new_bonds_angstrom": {"C151–C156": 1.53, "C151–C165": 1.53, "C151–N185": 1.35}, "broken_bonds_angstrom": {"Si136–C151": 3.9, "C151–Si166": 3.85, "C151–Si167": 3.72}, "largest_move_of_a_host_atom_angstrom": {"within 5 Å": 2.55, "beyond": 0.16}, "localised_orbitals": [{"eV": 1.74, "spin": "both", "filling": 0.0, "share_on_the_near_atoms": 0.58, "largest_shares": {"Si136": 0.23, "Si166": 0.1, "C151": 0.07, "Si167": 0.05}}, {"eV": 2.2, "spin": "both", "filling": 0.0, "share_on_the_near_atoms": 0.74, "largest_shares": {"C151": 0.27, "N185": 0.13, "Si136": 0.08}}], "included_correction_for_periodic_images_eV": 0.31, "near_atoms_angstrom": {"C151": [-0.15, -0.63, 0.06], "N185": [-0.08, -0.55, 1.41], "C165": [-1.52, -0.51, -0.62], "C156": [1.06, -1.23, -0.65], "Si195": [1.4, -1.37, 2.16], "Si174": [2.89, -0.74, -0.14], "Si180": [-2.94, 0.77, -0.07], "Si205": [-1.43, -1.01, 2.55], "Si150": [-1.65, -0.5, -2.59], "Si141": [1.21, -1.26, -2.58], "Si179": [-2.17, -2.26, -0.13], "Si167": [2.12, 2.32, -0.03], "Si171": [0.82, -3.1, 0.03], "O255": [2.75, -0.82, 1.48], "Si166": [-0.65, 3.18, -0.15], "Si136": [0.45, 1.75, -2.97], "N186": [-2.4, -2.02, 1.56], "C159": [-2.41, 2.46, -0.72], "C162": [3.33, 0.99, -0.72], "C131": [1.71, 0.47, -3.22], "C121": [-1.26, 1.22, -3.25], "O237": [2.46, 2.34, 1.57], "C154": [2.55, 3.98, -0.72], "C152": [-0.37, 4.65, -1.22], "C181": [-0.35, 4.68, 1.11], "C122": [0.92, 3.45, -3.37]}}, "change of HSE06's formation energy in a cell of twice the area, eV": -0.02, "higher_forms_without_the_electronic_search": {"r²SCAN": [{"eV_higher": 0.32, "net_spin_moment_mu_B": 0, "new_bonds_angstrom": {"Si141–Si174": 2.61, "C151–C156": 1.55, "C156–C165": 1.52, "C156–N185": 1.42}, "broken_bonds_angstrom": {"Si141–C156": 3.59, "C156–Si171": 3.85, "C156–Si174": 3.54}}, {"eV_higher": 0.9, "net_spin_moment_mu_B": 0, "new_bonds_angstrom": {"Si136–N185": 2.07, "C151–C156": 1.49, "C151–C165": 1.49, "C151–N185": 1.59, "Si166–N185": 2.13, "Si167–N185": 1.97, "Si195–Si205": 2.43}, "broken_bonds_angstrom": {"Si136–C151": 2.82, "C151–Si166": 3.3, "C151–Si167": 3.12, "N185–Si195": 4.25, "N185–Si205": 4.51}}, {"eV_higher": 1.15, "net_spin_moment_mu_B": 0, "new_bonds_angstrom": {"C151–C165": 1.55, "C156–C165": 1.53, "C165–N185": 1.4}, "broken_bonds_angstrom": {"Si150–C165": 3.59, "C165–Si179": 3.43, "C165–Si180": 3.76}}]}}, {"charge": "+1", "formation_energy_eV": {"HSE06": 5.75, "HISS": 5.85, "r²SCAN": 6.16}, "in_HSE06": {"net_spin_moment_mu_B": 1, "atoms": [{"atom": "N185", "bonds_angstrom": {"C156": 1.475, "Si205": 1.771, "Si195": 1.783}, "bond_angles_degrees": [100.1, 124.1, 126.0], "iao_charge": -0.82, "iao_charge_in_the_clean_stack": -1.11}, {"atom": "C165", "bonds_angstrom": {"C156": 1.547, "Si180": 1.91, "Si179": 1.916, "Si150": 1.94}, "bond_angles_degrees": [102.0, 104.6, 106.3, 107.0, 116.6, 119.4], "iao_charge": -0.77, "iao_charge_in_the_clean_stack": -1.07}, {"atom": "C151", "bonds_angstrom": {"C156": 1.591, "Si167": 1.929, "Si166": 1.962, "Si136": 2.093}, "bond_angles_degrees": [98.3, 98.7, 106.8, 111.0, 114.8, 123.8], "iao_charge": -0.71, "iao_charge_in_the_clean_stack": -1.03}, {"atom": "C156", "bonds_angstrom": {"N185": 1.475, "C165": 1.547, "C151": 1.591}, "bond_angles_degrees": [113.3, 120.1, 123.3], "iao_charge": 0.07, "iao_charge_in_the_clean_stack": -1.09}, {"atom": "Si141", "bonds_angstrom": {"C128": 1.88, "C131": 1.883, "C124": 1.93, "Si174": 2.527}, "bond_angles_degrees": [93.2, 93.4, 105.5, 107.1, 113.0, 143.3], "iao_charge": 0.71, "iao_charge_in_the_clean_stack": 1.06}, {"atom": "Si171", "bonds_angstrom": {"N189": 1.687, "C153": 1.802, "C155": 1.803}, "bond_angles_degrees": [117.0, 118.2, 122.9], "iao_charge": 1.25, "iao_charge_in_the_clean_stack": 1.16}, {"atom": "Si174", "bonds_angstrom": {"O255": 1.611, "C162": 1.867, "C161": 1.869, "Si141": 2.527}, "bond_angles_degrees": [101.1, 102.6, 107.4, 107.5, 113.8, 124.5], "iao_charge": 1.03, "iao_charge_in_the_clean_stack": 1.27}], "distances_across_the_defect_angstrom": {"N185–C156": 1.48, "C165–C156": 1.55, "C151–C156": 1.59, "N185–C165": 2.53, "N185–C151": 2.7, "C165–C151": 2.72}, "new_bonds_angstrom": {"Si141–Si174": 2.53, "C151–C156": 1.59, "C156–C165": 1.55, "C156–N185": 1.48}, "broken_bonds_angstrom": {"Si141–C156": 3.52, "C156–Si171": 3.86, "C156–Si174": 3.46}, "largest_move_of_a_host_atom_angstrom": {"within 5 Å": 2.35, "beyond": 0.23}, "hirshfeld_spins": {"C156": 0.51}, "hyperfine_couplings_MHz": [{"atom": "C156", "isotope": "C-13", "isotropic": 132.8, "principal_values": [63.4, 64.7, 270.2]}, {"atom": "Si166", "isotope": "Si-29", "isotropic": -108.1, "principal_values": [-120.3, -102.1, -101.8]}, {"atom": "Si180", "isotope": "Si-29", "isotropic": -66.7, "principal_values": [-77.1, -61.9, -61.0]}, {"atom": "C165", "isotope": "C-13", "isotropic": -24.8, "principal_values": [-27.5, -25.7, -21.2]}], "localised_orbitals": [{"eV": 0.68, "spin": "up", "filling": 1.0, "share_on_the_near_atoms": 0.81, "largest_shares": {"C156": 0.38, "N185": 0.09, "C165": 0.06, "C151": 0.06}}, {"eV": 2.32, "spin": "down", "filling": 0.0, "share_on_the_near_atoms": 0.55, "largest_shares": {"Si171": 0.27, "Si174": 0.06, "C153": 0.05, "C156": 0.05}}, {"eV": 2.43, "spin": "up", "filling": 0.0, "share_on_the_near_atoms": 0.52, "largest_shares": {"Si171": 0.32, "C155": 0.06, "C153": 0.06, "Si174": 0.06}}, {"eV": 3.06, "spin": "down", "filling": 0.0, "share_on_the_near_atoms": 0.7, "largest_shares": {"C156": 0.29, "Si171": 0.07}}], "included_correction_for_periodic_images_eV": 0.11, "near_atoms_angstrom": {"C156": [-0.37, 0.24, 0.09], "N185": [-0.21, -0.24, 1.47], "C151": [0.31, 1.56, -0.47], "C165": [-1.62, -0.35, -0.62], "Si195": [1.16, -1.24, 2.03], "O255": [2.35, -0.96, 1.02], "Si167": [2.11, 2.1, -0.04], "Si179": [-2.14, -2.12, -0.12], "Si174": [2.87, -0.84, -0.5], "Si205": [-1.5, -0.86, 2.52], "Si150": [-1.64, -0.46, -2.56], "Si136": [0.43, 1.68, -2.55], "Si180": [-3.05, 0.81, -0.13], "Si141": [1.43, -1.24, -2.55], "Si166": [-0.84, 3.12, -0.16], "N186": [-2.43, -1.95, 1.57], "Si171": [0.75, -3.45, 0.18], "C124": [-0.34, -1.72, -3.12], "N189": [0.81, -2.99, 1.8], "C162": [3.39, 0.94, -0.78], "C153": [-0.85, -3.51, -0.63], "C131": [1.73, 0.49, -3.23], "C161": [4.25, -2.07, -0.73], "C155": [2.12, -4.29, -0.65], "C128": [2.61, -2.52, -3.25]}}, "change of HSE06's formation energy in a cell of twice the area, eV": -0.02, "higher_forms_without_the_electronic_search": {"r²SCAN": [{"eV_higher": 0.04, "net_spin_moment_mu_B": 1, "new_bonds_angstrom": {"Si141–Si174": 2.54, "C151–C156": 1.6, "C156–C165": 1.55, "C156–N185": 1.49}, "broken_bonds_angstrom": {"Si141–C156": 3.52, "C156–Si171": 3.83, "C156–Si174": 3.46}}, {"eV_higher": 0.88, "net_spin_moment_mu_B": 1, "new_bonds_angstrom": {"Si150–Si179": 2.61, "C151–C165": 1.54, "C156–C165": 1.53, "C165–N185": 1.41}, "broken_bonds_angstrom": {"Si150–C165": 3.52, "C165–Si179": 3.4, "C165–Si180": 3.67}}, {"eV_higher": 1.62, "net_spin_moment_mu_B": 1, "new_bonds_angstrom": {"C151–N185": 1.57, "C156–N185": 1.56, "C165–N185": 1.54, "Si195–Si205": 2.42}, "broken_bonds_angstrom": {"N185–Si195": 3.41, "N185–Si205": 3.57}}, {"eV_higher": 2.46, "net_spin_moment_mu_B": 1}]}}, {"charge": "0", "formation_energy_eV": {"HSE06": 7.58, "HISS": 8.32, "r²SCAN": 7.61}, "in_HSE06": {"net_spin_moment_mu_B": 0, "atoms": [{"atom": "N185", "bonds_angstrom": {"C151": 1.364, "Si205": 1.818, "Si195": 1.847}, "bond_angles_degrees": [103.1, 114.5, 123.6], "iao_charge": -0.69, "iao_charge_in_the_clean_stack": -1.11}, {"atom": "C165", "bonds_angstrom": {"C151": 1.521, "Si179": 1.922, "Si150": 1.97, "Si180": 2.009}, "bond_angles_degrees": [97.1, 103.1, 103.8, 105.9, 119.0, 125.0], "iao_charge": -0.75, "iao_charge_in_the_clean_stack": -1.07}, {"atom": "C151", "bonds_angstrom": {"N185": 1.364, "C165": 1.521, "C156": 1.523}, "bond_angles_degrees": [115.6, 118.8, 123.2], "iao_charge": 0.26, "iao_charge_in_the_clean_stack": -1.03}, {"atom": "C156", "bonds_angstrom": {"C151": 1.523, "Si141": 1.957, "Si174": 1.963, "Si171": 1.992}, "bond_angles_degrees": [97.0, 99.8, 105.8, 109.6, 121.7, 121.9], "iao_charge": -0.78, "iao_charge_in_the_clean_stack": -1.09}, {"atom": "Si136", "bonds_angstrom": {"C131": 1.888, "C122": 1.9, "C121": 1.947}, "bond_angles_degrees": [104.5, 105.0, 109.7], "iao_charge": 0.61, "iao_charge_in_the_clean_stack": 1.05}, {"atom": "Si166", "bonds_angstrom": {"C152": 1.886, "C181": 2.004, "C159": 2.112}, "bond_angles_degrees": [73.6, 96.4, 125.1], "iao_charge": 0.56, "iao_charge_in_the_clean_stack": 1.0}, {"atom": "Si167", "bonds_angstrom": {"O237": 1.713, "C154": 1.895, "C162": 2.024}, "bond_angles_degrees": [93.1, 100.4, 105.1], "iao_charge": 0.88, "iao_charge_in_the_clean_stack": 1.27}], "distances_across_the_defect_angstrom": {"N185–C151": 1.36, "C165–C151": 1.52, "C151–C156": 1.52, "N185–C156": 2.44, "N185–C165": 2.49, "C165–C156": 2.68}, "new_bonds_angstrom": {"C151–C156": 1.52, "C151–C165": 1.52, "C151–N185": 1.36}, "broken_bonds_angstrom": {"Si136–C151": 3.6, "C151–Si166": 3.86, "C151–Si167": 3.55}, "largest_move_of_a_host_atom_angstrom": {"within 5 Å": 2.53, "beyond": 0.35}, "localised_orbitals": [{"eV": 1.4, "spin": "both", "filling": 1.0, "share_on_the_near_atoms": 0.55, "largest_shares": {"Si136": 0.23, "Si166": 0.17, "Si167": 0.11, "C181": 0.08}}, {"eV": 2.84, "spin": "both", "filling": 0.0, "share_on_the_near_atoms": 0.8, "largest_shares": {"C151": 0.34, "N185": 0.14, "C156": 0.05, "C165": 0.05}}], "included_correction_for_periodic_images_eV": -0.01, "near_atoms_angstrom": {"C151": [-0.15, -0.62, 0.04], "N185": [-0.06, -0.52, 1.4], "C165": [-1.51, -0.49, -0.62], "C156": [1.07, -1.22, -0.66], "Si195": [1.41, -1.37, 2.13], "Si167": [1.88, 2.29, -0.18], "Si174": [2.9, -0.73, -0.16], "Si180": [-2.94, 0.8, -0.07], "Si205": [-1.41, -0.98, 2.52], "Si150": [-1.62, -0.47, -2.59], "Si179": [-2.17, -2.23, -0.14], "Si141": [1.24, -1.23, -2.61], "Si136": [0.58, 1.76, -2.56], "Si171": [0.81, -3.09, 0.0], "O255": [2.77, -0.85, 1.47], "Si166": [-0.58, 3.22, 0.09], "N186": [-2.39, -1.99, 1.56], "C159": [-2.41, 2.49, -0.67], "C162": [3.32, 0.98, -0.73], "O237": [2.39, 2.29, 1.46], "C121": [-1.18, 1.25, -3.2], "C131": [1.74, 0.45, -3.27], "C154": [2.51, 3.98, -0.74], "C152": [-0.38, 4.62, -1.15], "C122": [0.94, 3.44, -3.38], "C181": [-0.37, 4.9, 1.17]}}, "change of HSE06's formation energy in a cell of twice the area, eV": -0.13, "higher_forms_without_the_electronic_search": {"HSE06": [{"eV_higher": 0.4, "net_spin_moment_mu_B": 0, "new_bonds_angstrom": {"Si141–Si174": 2.43, "C151–C156": 1.6, "C156–C165": 1.52, "C156–N185": 1.45}, "broken_bonds_angstrom": {"Si141–C156": 3.48, "C156–Si171": 3.48, "C156–Si174": 3.46}}], "r²SCAN": [{"eV_higher": 0.34, "net_spin_moment_mu_B": 0, "new_bonds_angstrom": {"Si141–Si174": 2.45, "C151–C156": 1.62, "C156–C165": 1.53, "C156–N185": 1.47}, "broken_bonds_angstrom": {"Si141–C156": 3.47, "C156–Si171": 3.47, "C156–Si174": 3.44}}, {"eV_higher": 0.62, "net_spin_moment_mu_B": 0, "new_bonds_angstrom": {"C151–N185": 1.62, "C156–N185": 1.62, "C165–N185": 1.59, "Si195–Si205": 2.39}, "broken_bonds_angstrom": {"N185–Si195": 3.28, "N185–Si205": 3.44}}, {"eV_higher": 0.79, "net_spin_moment_mu_B": 2}, {"eV_higher": 1.01, "net_spin_moment_mu_B": 0, "new_bonds_angstrom": {"Si150–Si179": 2.52, "C151–C165": 1.56, "C156–C165": 1.6, "C165–N185": 1.46}, "broken_bonds_angstrom": {"Si150–C165": 3.44, "C165–Si179": 3.32, "C165–Si180": 3.41}}, {"eV_higher": 1.45, "net_spin_moment_mu_B": 0}]}}, {"charge": "−1", "formation_energy_eV": {"HSE06": 9.85, "HISS": 10.33, "r²SCAN": 8.95}, "in_HSE06": {"net_spin_moment_mu_B": 1, "atoms": [{"atom": "N185", "bonds_angstrom": {"Si205": 1.652, "Si195": 1.66}, "bond_angles_degrees": [108.5], "iao_charge": -1.19, "iao_charge_in_the_clean_stack": -1.11}, {"atom": "C165", "bonds_angstrom": {"Si179": 1.84, "Si180": 1.844, "Si150": 1.851}, "bond_angles_degrees": [113.5, 114.5, 115.5], "iao_charge": -0.84, "iao_charge_in_the_clean_stack": -1.07}, {"atom": "C151", "bonds_angstrom": {"Si167": 1.841, "Si166": 1.866, "Si136": 1.892}, "bond_angles_degrees": [110.4, 113.2, 116.9], "iao_charge": -0.81, "iao_charge_in_the_clean_stack": -1.03}, {"atom": "C156", "bonds_angstrom": {"Si174": 1.835, "Si141": 1.837, "Si171": 1.875}, "bond_angles_degrees": [113.0, 113.7, 120.3], "iao_charge": -0.87, "iao_charge_in_the_clean_stack": -1.09}], "distances_across_the_defect_angstrom": {"N185–C156": 3.35, "C165–C151": 3.41, "C165–C156": 3.42, "N185–C165": 3.42, "C151–C156": 3.54, "N185–C151": 3.6}, "largest_move_of_a_host_atom_angstrom": {"within 5 Å": 0.32, "beyond": 0.11}, "hirshfeld_spins": {"C165": 0.58, "C156": 0.58, "C151": -0.58}, "hyperfine_couplings_MHz": [{"atom": "C165", "isotope": "C-13", "isotropic": 116.0, "principal_values": [52.0, 53.3, 242.6]}, {"atom": "C151", "isotope": "C-13", "isotropic": -115.2, "principal_values": [-239.4, -53.5, -52.7]}, {"atom": "C156", "isotope": "C-13", "isotropic": 100.8, "principal_values": [36.7, 38.1, 227.6]}, {"atom": "Si141", "isotope": "Si-29", "isotropic": 32.8, "principal_values": [31.5, 32.0, 34.8]}], "localised_orbitals": [{"eV": 0.23, "spin": "down", "filling": 1.0, "share_on_the_near_atoms": 0.6, "largest_shares": {"N185": 0.26, "C151": 0.22, "C152": 0.07, "N189": 0.05}}, {"eV": 0.3, "spin": "up", "filling": 1.0, "share_on_the_near_atoms": 0.54, "largest_shares": {"C165": 0.18, "C156": 0.17, "N185": 0.08, "C155": 0.04}}, {"eV": 0.53, "spin": "up", "filling": 1.0, "share_on_the_near_atoms": 0.75, "largest_shares": {"N185": 0.53, "C156": 0.1, "N189": 0.08}}, {"eV": 0.58, "spin": "down", "filling": 1.0, "share_on_the_near_atoms": 0.79, "largest_shares": {"N185": 0.6}}, {"eV": 2.46, "spin": "down", "filling": 0.0, "share_on_the_near_atoms": 0.76, "largest_shares": {"C165": 0.33, "C156": 0.19, "N185": 0.06}}, {"eV": 2.73, "spin": "up", "filling": 0.0, "share_on_the_near_atoms": 0.73, "largest_shares": {"C151": 0.54}}, {"eV": 3.07, "spin": "down", "filling": 0.0, "share_on_the_near_atoms": 0.74, "largest_shares": {"C156": 0.35, "C165": 0.22}}], "included_correction_for_periodic_images_eV": 0.1, "near_atoms_angstrom": {"N185": [0.04, -0.26, 2.05], "C165": [-1.87, -0.46, -0.78], "C156": [1.4, -1.43, -0.78], "C151": [0.49, 1.99, -0.72], "Si195": [1.36, -1.25, 2.26], "Si179": [-2.1, -2.15, -0.07], "Si174": [2.97, -0.76, -0.11], "Si180": [-3.0, 0.84, -0.12], "Si167": [2.19, 2.23, -0.07], "Si171": [0.84, -3.02, 0.05], "Si141": [1.27, -1.25, -2.6], "Si150": [-1.7, -0.45, -2.62], "Si205": [-1.27, -0.99, 2.72], "Si136": [0.44, 1.76, -2.6], "O255": [2.75, -0.8, 1.5], "Si166": [-0.8, 3.23, -0.19], "N186": [-2.27, -1.98, 1.63]}}, "change of HSE06's formation energy in a cell of twice the area, eV": 0.01, "higher_forms_without_the_electronic_search": {"HSE06": [{"eV_higher": 0.08, "net_spin_moment_mu_B": 3}], "r²SCAN": [{"eV_higher": 0.07, "net_spin_moment_mu_B": 3}, {"eV_higher": 0.74, "net_spin_moment_mu_B": 1, "new_bonds_angstrom": {"C151–C156": 1.57, "C151–C165": 1.57, "C151–N185": 1.47, "Si166–Si167": 2.63}, "broken_bonds_angstrom": {"Si136–C151": 3.5, "C151–Si166": 3.74, "C151–Si167": 3.41}}, {"eV_higher": 0.86, "net_spin_moment_mu_B": 1, "new_bonds_angstrom": {"Si141–Si174": 2.38, "C151–C156": 1.6, "C156–C165": 1.56, "C156–N185": 1.49}, "broken_bonds_angstrom": {"Si141–C156": 3.46, "C156–Si171": 3.51, "C156–Si174": 3.45}}, {"eV_higher": 1.56, "net_spin_moment_mu_B": 1, "new_bonds_angstrom": {"Si141–Si174": 2.5, "C151–C156": 1.57, "C156–C165": 1.56}, "broken_bonds_angstrom": {"C156–Si171": 3.86, "C156–Si174": 3.17}}]}}, {"charge": "−2", "formation_energy_eV": {"HSE06": 11.9, "HISS": 12.94, "r²SCAN": 10.59}, "in_HSE06": {"net_spin_moment_mu_B": 2, "atoms": [{"atom": "N185", "bonds_angstrom": {"Si205": 1.64, "Si195": 1.647}, "bond_angles_degrees": [109.6], "iao_charge": -1.2, "iao_charge_in_the_clean_stack": -1.11}, {"atom": "C165", "bonds_angstrom": {"Si150": 1.81, "Si179": 1.814, "Si180": 1.818}, "bond_angles_degrees": [111.6, 112.2, 112.5], "iao_charge": -1.06, "iao_charge_in_the_clean_stack": -1.07}, {"atom": "C151", "bonds_angstrom": {"Si167": 1.831, "Si166": 1.855, "Si136": 1.873}, "bond_angles_degrees": [109.5, 112.7, 116.5], "iao_charge": -0.88, "iao_charge_in_the_clean_stack": -1.03}, {"atom": "C156", "bonds_angstrom": {"Si141": 1.823, "Si174": 1.83, "Si171": 1.862}, "bond_angles_degrees": [112.7, 113.3, 119.6], "iao_charge": -0.92, "iao_charge_in_the_clean_stack": -1.09}], "distances_across_the_defect_angstrom": {"C165–C151": 3.29, "C165–C156": 3.29, "N185–C156": 3.47, "C151–C156": 3.5, "N185–C165": 3.51, "N185–C151": 3.68}, "largest_move_of_a_host_atom_angstrom": {"within 5 Å": 0.5, "beyond": 0.15}, "hirshfeld_spins": {"C156": 0.52, "C151": 0.52, "C165": 0.27}, "hyperfine_couplings_MHz": [{"atom": "C151", "isotope": "C-13", "isotropic": 75.6, "principal_values": [47.5, 48.0, 131.5]}, {"atom": "C156", "isotope": "C-13", "isotropic": 59.9, "principal_values": [31.0, 31.5, 117.1]}, {"atom": "C165", "isotope": "C-13", "isotropic": 63.5, "principal_values": [48.9, 49.5, 92.0]}, {"atom": "Si167", "isotope": "Si-29", "isotropic": 16.2, "principal_values": [14.6, 16.4, 17.7]}], "localised_orbitals": [{"eV": 0.91, "spin": "up", "filling": 1.0, "share_on_the_near_atoms": 0.65, "largest_shares": {"C151": 0.29, "N185": 0.16, "C152": 0.07, "C156": 0.05}}, {"eV": 1.12, "spin": "up", "filling": 1.0, "share_on_the_near_atoms": 0.76, "largest_shares": {"N185": 0.43, "C156": 0.18}}, {"eV": 1.39, "spin": "up", "filling": 1.0, "share_on_the_near_atoms": 0.7, "largest_shares": {"C165": 0.43}}, {"eV": 1.8, "spin": "down", "filling": 1.0, "share_on_the_near_atoms": 0.75, "largest_shares": {"C165": 0.3, "N185": 0.13, "C151": 0.1, "C156": 0.08}}, {"eV": 3.23, "spin": "down", "filling": 0.0, "share_on_the_near_atoms": 0.75, "largest_shares": {"C151": 0.27, "C165": 0.22, "C156": 0.1}}, {"eV": 3.44, "spin": "down", "filling": 0.0, "share_on_the_near_atoms": 0.73, "largest_shares": {"C156": 0.36, "C151": 0.18}}], "included_correction_for_periodic_images_eV": 0.41, "near_atoms_angstrom": {"C165": [-1.77, -0.43, -0.76], "C156": [1.37, -1.41, -0.77], "C151": [0.48, 1.97, -0.72], "N185": [0.08, -0.23, 2.21], "Si195": [1.37, -1.24, 2.29], "Si179": [-2.08, -2.09, -0.09], "Si174": [2.95, -0.75, -0.11], "Si180": [-2.94, 0.81, -0.14], "Si150": [-1.69, -0.45, -2.57], "Si171": [0.84, -3.0, 0.04], "Si167": [2.18, 2.23, -0.08], "Si141": [1.26, -1.24, -2.59], "Si136": [0.43, 1.75, -2.58], "Si205": [-1.26, -1.0, 2.76], "O255": [2.75, -0.8, 1.5], "Si166": [-0.8, 3.22, -0.21], "N186": [-2.24, -1.96, 1.63]}}, "change of HSE06's formation energy in a cell of twice the area, eV": 0.07, "higher_forms_without_the_electronic_search": {"r²SCAN": [{"eV_higher": 0.64, "net_spin_moment_mu_B": 0}, {"eV_higher": 2.44, "net_spin_moment_mu_B": 0, "new_bonds_angstrom": {"Si136–Si167": 2.6, "C151–C156": 1.63, "C151–C165": 1.69, "C151–N185": 1.58, "Si166–Si167": 2.53}, "broken_bonds_angstrom": {"Si136–C151": 3.29, "C151–Si166": 3.51, "C151–Si167": 2.86}}]}}, {"charge": "−3", "formation_energy_eV": {"HSE06": 14.87, "HISS": 16.37, "r²SCAN": 13.19}, "in_HSE06": {"net_spin_moment_mu_B": 1, "atoms": [{"atom": "N185", "bonds_angstrom": {"Si205": 1.636, "Si195": 1.644}, "bond_angles_degrees": [110.5], "iao_charge": -1.19, "iao_charge_in_the_clean_stack": -1.11}, {"atom": "C165", "bonds_angstrom": {"Si179": 1.778, "Si150": 1.785, "Si180": 1.794}, "bond_angles_degrees": [111.5, 112.4, 113.3], "iao_charge": -1.17, "iao_charge_in_the_clean_stack": -1.07}, {"atom": "C151", "bonds_angstrom": {"Si167": 1.773, "Si136": 1.813, "Si166": 1.815}, "bond_angles_degrees": [107.3, 112.1, 114.8], "iao_charge": -1.16, "iao_charge_in_the_clean_stack": -1.03}, {"atom": "C156", "bonds_angstrom": {"Si141": 1.826, "Si174": 1.829, "Si171": 1.861}, "bond_angles_degrees": [112.7, 114.6, 120.0], "iao_charge": -0.88, "iao_charge_in_the_clean_stack": -1.09}], "distances_across_the_defect_angstrom": {"C165–C151": 3.3, "C165–C156": 3.32, "C151–C156": 3.47, "N185–C156": 3.52, "N185–C165": 3.56, "N185–C151": 3.7}, "largest_move_of_a_host_atom_angstrom": {"within 5 Å": 0.55, "beyond": 0.16}, "hirshfeld_spins": {"C156": 0.55}, "hyperfine_couplings_MHz": [{"atom": "C156", "isotope": "C-13", "isotropic": 116.2, "principal_values": [54.4, 54.7, 239.5]}, {"atom": "C165", "isotope": "C-13", "isotropic": 29.1, "principal_values": [23.0, 23.2, 41.2]}, {"atom": "Si141", "isotope": "Si-29", "isotropic": 33.3, "principal_values": [32.4, 32.6, 34.9]}, {"atom": "Si171", "isotope": "Si-29", "isotropic": 32.4, "principal_values": [30.7, 32.5, 34.1]}], "localised_orbitals": [{"eV": 2.04, "spin": "down", "filling": 1.0, "share_on_the_near_atoms": 0.72, "largest_shares": {"C165": 0.23, "C151": 0.19, "N185": 0.12, "C156": 0.04}}, {"eV": 2.15, "spin": "up", "filling": 1.0, "share_on_the_near_atoms": 0.71, "largest_shares": {"C165": 0.28, "C151": 0.18, "C156": 0.08}}, {"eV": 2.69, "spin": "up", "filling": 1.0, "share_on_the_near_atoms": 0.74, "largest_shares": {"C151": 0.34, "C165": 0.24}}, {"eV": 2.82, "spin": "down", "filling": 1.0, "share_on_the_near_atoms": 0.75, "largest_shares": {"C151": 0.32, "C165": 0.26}}, {"eV": 3.94, "spin": "down", "filling": 0.0, "share_on_the_near_atoms": 0.73, "largest_shares": {"C156": 0.48}}], "included_correction_for_periodic_images_eV": 0.9, "near_atoms_angstrom": {"C165": [-1.78, -0.46, -0.75], "C151": [0.5, 1.93, -0.7], "C156": [1.39, -1.43, -0.77], "N185": [0.08, -0.24, 2.27], "Si195": [1.37, -1.25, 2.29], "Si179": [-2.1, -2.08, -0.1], "Si180": [-2.93, 0.79, -0.15], "Si174": [2.94, -0.74, -0.11], "Si150": [-1.69, -0.45, -2.54], "Si136": [0.44, 1.76, -2.5], "Si167": [2.14, 2.24, -0.1], "Si171": [0.83, -3.0, 0.04], "Si141": [1.25, -1.23, -2.59], "Si205": [-1.27, -1.02, 2.77], "O255": [2.74, -0.8, 1.5], "Si166": [-0.73, 3.18, -0.24], "N186": [-2.24, -1.98, 1.64]}}, "change of HSE06's formation energy in a cell of twice the area, eV": 0.12}, {"charge": "−4", "formation_energy_eV": {"HSE06": 18.37, "HISS": 20.43, "r²SCAN": 16.13}, "in_HSE06": {"net_spin_moment_mu_B": 0, "atoms": [{"atom": "N185", "bonds_angstrom": {"Si205": 1.631, "Si195": 1.649}, "bond_angles_degrees": [110.7], "iao_charge": -1.2, "iao_charge_in_the_clean_stack": -1.11}, {"atom": "C165", "bonds_angstrom": {"Si179": 1.774, "Si180": 1.775, "Si150": 1.776}, "bond_angles_degrees": [111.9, 112.6, 114.7], "iao_charge": -1.19, "iao_charge_in_the_clean_stack": -1.07}, {"atom": "C151", "bonds_angstrom": {"Si167": 1.77, "Si166": 1.802, "Si136": 1.806}, "bond_angles_degrees": [108.2, 111.5, 115.9], "iao_charge": -1.16, "iao_charge_in_the_clean_stack": -1.03}, {"atom": "C156", "bonds_angstrom": {"Si141": 1.767, "Si174": 1.773, "Si171": 1.798}, "bond_angles_degrees": [111.2, 113.4, 117.9], "iao_charge": -1.23, "iao_charge_in_the_clean_stack": -1.09}], "distances_across_the_defect_angstrom": {"C165–C156": 3.31, "C165–C151": 3.31, "C151–C156": 3.45, "N185–C156": 3.54, "N185–C165": 3.64, "N185–C151": 3.75}, "largest_move_of_a_host_atom_angstrom": {"within 5 Å": 0.63, "beyond": 0.17}, "localised_orbitals": [{"eV": 1.61, "spin": "both", "filling": 1.0, "share_on_the_near_atoms": 0.76, "largest_shares": {"N185": 0.54}}, {"eV": 2.4, "spin": "both", "filling": 1.0, "share_on_the_near_atoms": 0.72, "largest_shares": {"C165": 0.17, "N185": 0.15, "C151": 0.14, "C156": 0.12}}, {"eV": 3.24, "spin": "both", "filling": 1.0, "share_on_the_near_atoms": 0.76, "largest_shares": {"C151": 0.27, "C156": 0.18, "C165": 0.15}}, {"eV": 3.35, "spin": "both", "filling": 1.0, "share_on_the_near_atoms": 0.73, "largest_shares": {"C156": 0.23, "C165": 0.21, "C151": 0.13}}], "included_correction_for_periodic_images_eV": 1.56, "near_atoms_angstrom": {"C165": [-1.82, -0.44, -0.75], "C156": [1.35, -1.39, -0.75], "C151": [0.48, 1.95, -0.69], "N185": [0.09, -0.22, 2.34], "Si195": [1.38, -1.25, 2.27], "Si179": [-2.08, -2.07, -0.1], "Si174": [2.9, -0.78, -0.13], "Si180": [-2.95, 0.79, -0.15], "Si141": [1.26, -1.24, -2.51], "Si150": [-1.69, -0.44, -2.52], "Si136": [0.44, 1.75, -2.49], "Si167": [2.12, 2.23, -0.1], "Si171": [0.86, -2.96, -0.01], "Si205": [-1.26, -1.03, 2.79], "O255": [2.76, -0.81, 1.5], "Si166": [-0.74, 3.2, -0.24], "N186": [-2.22, -1.98, 1.65]}}, "change of HSE06's formation energy in a cell of twice the area, eV": 0.15, "higher_forms_without_the_electronic_search": {"r²SCAN": [{"eV_higher": 0.05, "net_spin_moment_mu_B": 0}]}}], "to_add_to_HSE06's_formation_energies_eV": {"with Si from 4H-SiC that is in equilibrium with the element C": -0.55}, "agreement_of_the_functionals": {"formation_energies_of_one_sign": "7 of 7"}, "run_times": ["r²SCAN relaxation in our DFT code, 6 runs (282 to 283 atoms): 42 to 685 s each on 16 vCPUs (AMD EPYC, Intel Xeon).", "search of the defect's forms with the learned potential PET-MAD, 2 runs (282 atoms): 416 to 653 s each on 16 vCPUs (AMD EPYC, Intel Xeon).", "r²SCAN single point with a search for lower states in our DFT code (283 atoms): 96 s on 16 vCPUs (AMD EPYC).", "r²SCAN rough single points on the proposed forms in our DFT code, 8 runs (282 atoms): 31 to 172 s each on 16 vCPUs (AMD EPYC 9755, Intel Xeon 6975P-C, Intel Xeon Platinum 8375C, Intel Xeon Platinum 8488C).", "r²SCAN relaxation in our DFT code, 28 runs (282 to 283 atoms): 10 to 30 s each on one H100.", "relaxations with a learned potential, and not DFT, 14 runs (282 atoms): 7 to 14 s each on one shared H100.", "r²SCAN single point with a search for lower states in our DFT code, 7 runs (282 atoms): 13 to 28 s each on one H100.", "HSE06 relaxation in our DFT code (283 atoms): 272 s on 16 vCPUs (AMD EPYC).", "HSE06 single point with a search for lower states in our DFT code, 19 runs (282 to 283 atoms): 31 to 106 s each on one H100.", "HSE06 relaxation in our DFT code, 17 runs (282 to 565 atoms): 16 to 61 s each on one H100.", "HISS single point with a search for lower states in our DFT code, 7 runs (282 atoms): 47 to 100 s each on one H100.", "HISS single point with a search for lower states in our DFT code (283 atoms): 56 s on one H200.", "TASK single point with a search for lower states in our DFT code, 7 runs (282 atoms): 11 to 27 s each on one H100.", "TASK single point with a search for lower states in our DFT code (283 atoms): 86 s on 16 vCPUs (AMD EPYC).", "HSE06 relaxation in our DFT code (566 atoms): 36 s on one H200."]}